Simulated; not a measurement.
{"formula": "BaSrCaMoO6", "space_group": "F-43m", "property": "electric field gradients and quadrupole couplings", "method": {"name": "r²SCAN", "program": "dft", "known_error": "In our tests on 74 crystals, 83 quadrupole couplings of various elements lay typically 10% from the measured ones, and within 25% four times in five, though small ones can be far off."}, "notes": ["The gradients are for atoms at rest. Vzz is the tensor's principal value of largest size. A coupling is the size of eQVzz/h, for the isotope's tabulated quadrupole moment Q (Stone, IAEA, INDC(NDS)-0833, 2021).", "The remaining notes are on the crystal's structure and ground state.", "The gap in r²SCAN is typically 20 to 30% too narrow, by our tests."], "values": {"sites": {"Ba": {"Vzz_1e21_V_per_m2": 0.0}, "Sr": {"Vzz_1e21_V_per_m2": 0.0}, "Ca": {"Vzz_1e21_V_per_m2": 0.0}, "Mo": {"Vzz_1e21_V_per_m2": 0.0}, "O": {"Vzz_1e21_V_per_m2": -0.98, "asymmetry": 0.63, "Vzz_axis": "along ⟨100⟩ (towards a neighbouring Mo)", "isotope": "17O", "quadrupole_coupling_size_MHz": 0.607, "highest_NQR_line_MHz": 0.171}}}, "structure": {"cell": {"a": 8.322}, "sites": [["Ba", "4a", 0, 0, 0], ["Sr", "4b", 0.5, 0.5, 0.5], ["Ca", "4c", 0.25, 0.25, 0.25], ["Mo", "4d", 0.75, 0.75, 0.75], ["O", "24g", 0.5201, 0.25, 0.25]], "relaxed_in": "r²SCAN", "starting_structure": "a calculated one from the Materials Project"}, "ground_state": {"method": "r²SCAN", "program": "dft", "energy_above_hull_meV_per_atom": 37, "magnetic_order": "none"}, "notes_on_the_results": {"notes": ["By Löwdin's projections, O's p orbital along the axis of Vzz holds 1.64 electrons, and the two across it 1.65 each on average. These counts move charge from anions to cations, so they compare only between sites with like neighbours, and to about 0.03 electron. In our tests an imbalance of under 0.2 electron followed the gradient poorly."]}, "run_times": {"this_property": ["r²SCAN single point with electric field gradients (10 atoms, 7×7×7 k-mesh): 8 s on 4 vCPUs (AMD EPYC).", "r²SCAN single point (10 atoms, 7×7×7 k-mesh): 10 s on 4 vCPUs (AMD EPYC).", "Together these used 72 vCPU-seconds."]}}